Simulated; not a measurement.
{"formula": "Sr2BiAlO6", "space_group": "I4/m", "property": "effective masses", "method": {"name": "r²SCAN without spin–orbit coupling or phonons, as the bare bands' conductivity masses, averaged over each edge's carriers at 300 K", "program": "The DFT code and BoltzTraP2 26.3.1"}, "notes": ["A carrier's mass is the harmonic mean over directions.", "The distance to the next band is the least at one k-point, among the states within 0.1 eV of the edge.", "Spin–orbit coupling on its heavy atoms can change the masses markedly.", "Coordinates of k are in the reciprocal axes of the conventional cell.", "The remaining notes are on the crystal's structure and ground state.", "The gap in r²SCAN is typically 20 to 30% too narrow, by our tests."], "caution": "Some of these results are doubtful; see the notes after them.", "structure": {"cell": {"a": 5.571, "c": 8.066}, "sites": [["Sr", "4d", 0, 0.5, 0.25], ["Bi", "2a", 0, 0, 0], ["Al", "2b", 0, 0, 0.5], ["O", "4e", 0, 0, 0.259], ["O", "8h", 0.2181, 0.3038, 0]], "relaxed_in": "r²SCAN", "starting_structure": "a calculated one from the Alexandria database"}, "values": {"electron_mass_mₑ": 0.4, "electron_masses_by_direction_mₑ": {"in the ab plane": 0.43, "along c": 0.35}, "electron_density_of_states_mass_mₑ": 0.39, "effective_density_of_conduction_states_at_300_K_per_cm3": 6.1e+18, "conduction_bottom_at": "Γ", "distance_to_the_next_conduction_band_eV": 4.64, "hole_mass_mₑ": 1.8, "hole_masses_by_direction_mₑ": {"in the ab plane": 3.0, "along c": 1.0}, "hole_density_of_states_mass_mₑ": 7.6, "effective_density_of_valence_states_at_300_K_per_cm3": 5.3e+20, "valence_top_at": "near k = (0.18, 0.18, 0)", "distance_to_the_next_valence_band_eV": 0.0}, "ground_state": {"method": "r²SCAN", "program": "dft", "energy_above_hull_meV_per_atom": 23, "magnetic_order": "none"}, "notes_on_the_results": {"notes": ["The valence band comes within 0.02 eV of its top at Γ too.", "The gap of these bands, 1.39 eV, is well under HSE06's with spin–orbit coupling, 2.34, so their edges may be other states than the real ones, or have other shapes."], "on_the_method": {"known_error": "These bands' gap is far from HSE06's, which our tests don't cover, and a light band's mass can then be off by a factor of two or more."}}, "run_times": {"this_property": ["r²SCAN single point with band energies, 3 runs (10 atoms, 4×4×4 k-mesh): from 5 s (bands at 1 k-point) to 11 s (bands at 67 k-points) on 4 vCPUs (AMD EPYC), summing to 24 s.", "r²SCAN single point with band energies, 4 runs (10 atoms, 4×4×4 k-mesh): from 6 s (bands at 257 k-points) to 10 s (bands at 320 k-points) on 16 vCPUs (AMD EPYC), summing to 31 s.", "BoltzTraP2, band interpolation and Boltzmann transport (10 atoms, 4 bands, 629 irreducible k-points): 32 s on 4 vCPUs (Intel Xeon).", "Together these used 12 vCPU-minutes."]}}